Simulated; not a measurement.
{"formula": "YSbO4", "space_group": "P-1", "property": "Mössbauer parameters", "of": {"nucleus": "121Sb"}, "method": {"name": "r²SCAN", "program": "dft", "known_error": "In our tests its isomer shifts missed 16 measured ones by 0.5 mm/s on average, and its quadrupole couplings missed 83 measured ones of various elements, three of them Sb's, by 10% in the median."}, "notes": ["The parameters are for atoms at rest. Velocities are for the γ ray of 37.13 keV. The coupling is eQVzz, for the ground level's tabulated quadrupole moment Q of −543 mb (Stone, IAEA, INDC(NDS)-0833, 2021). A site's number counts its element's sites in the structure's order.", "The isomer shift is against InSb, from the density at the nucleus by a straight line that is fitted to the measured shifts of 16 sites. In our tests that line put InSb itself at +0.47 mm/s, and not at zero. How well it ranks similar crystals hasn't been tested.", "Spin–orbit coupling is left out, which can move the gradients at and beside Sb. In our tests it moved some heavy elements' by next to nothing, and Bi's in Bi₂Se₃ by over half.", "The remaining notes are on the crystal's structure and ground state.", "The gap in r²SCAN is typically 20 to 30% too narrow, by our tests."], "values": {"sites": {"Sb1": {"isomer_shift_mm_per_s": 8.27, "quadrupole_coupling_mm_per_s": -2.94, "Vzz_1e21_V_per_m2": 6.71, "asymmetry": 0.67, "Vzz_axis": "at 86° to its shortest bond (to O)"}, "Sb2": {"isomer_shift_mm_per_s": 8.17, "quadrupole_coupling_mm_per_s": -2.29, "Vzz_1e21_V_per_m2": 5.23, "asymmetry": 0.23, "Vzz_axis": "at 87° to its shortest bond (to O)"}}, "mean_isomer_shift_mm_per_s": 8.22}, "structure": {"cell": {"a": 5.35, "b": 7.482, "c": 7.589, "alpha": 81.04, "beta": 88.25, "gamma": 89.72}, "sites": [["Y", "2i", 0.2149, 0.3926, 0.3435], ["Y", "2i", 0.2655, 0.8885, 0.3651], ["Sb", "2i", 0.2379, 0.3047, 0.8364], ["Sb", "2i", 0.2749, 0.8072, 0.8364], ["O", "2i", 0.0078, 0.8807, 0.6703], ["O", "2i", 0.0382, 0.3261, 0.6152], ["O", "2i", 0.0876, 0.8082, 0.0641], ["O", "2i", 0.1304, 0.5605, 0.8316], ["O", "2i", 0.3862, 0.0596, 0.8284], ["O", "2i", 0.4028, 0.3044, 0.0668], ["O", "2i", 0.4722, 0.6225, 0.3153], ["O", "2i", 0.4901, 0.8241, 0.613]], "relaxed_in": "r²SCAN", "starting_structure": "a calculated one from the Materials Project"}, "ground_state": {"method": "r²SCAN", "program": "dft", "energy_above_hull_meV_per_atom": 0, "magnetic_order": "none"}, "notes_on_the_results": {"notes": ["By Löwdin's projections, Sb1's valence shell holds 0.97 s and 1.75 p electrons, of which the p orbital along the axis of Vzz holds 0.58 electrons, and the two across it 0.59 each on average; Sb2's valence shell holds 0.98 s and 1.75 p electrons, of which the p orbital along the axis of Vzz holds 0.58 electrons, and the two across it 0.59 each on average. These counts move charge from anions to cations, so they compare only between sites with like neighbours, and to about 0.03 electron. In our tests an imbalance of under 0.2 electron followed the gradient poorly. In a few test crystals an s electron was worth about −19 mm/s of shift, and a p electron +1."]}, "run_times": {"this_property": ["r²SCAN single point with electric field gradients (24 atoms, 128 k-points): 16 s on 16 vCPUs (AMD EPYC).", "r²SCAN single point (24 atoms, 128 k-points): 21 s on 16 vCPUs (AMD EPYC).", "Together these used 9.9 vCPU-minutes."]}}